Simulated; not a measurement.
{"formula": "YbNb(PO4)2", "space_group": "C2/m", "property": "magnetic ground state among collinear orders", "method": {"name": "r²SCAN", "program": "dft", "known_error": "On compounds of Ce, Yb and the actinides in our tests, it told rightly whether a magnet has a net moment or is an antiferromagnet in 29 of 41, and gave moments to 30 of 43 that have no magnetic order. Its competing phases and elements may have used any of our builds. Put on one zero, their energies agreed within 0.13 meV per atom in nine of ten, but about one magnetic run in fifty ended in another state."}, "notes": ["The moments are spins alone, and a site's is that within a sphere whose radius is about 0.4 of its atom's shortest bond. That holds only a third to three quarters of a 4d or 5d ion's spin.", "The values with spin–orbit coupling rest on a further run, with no atom moved and the spins started along c. All the others leave it out.", "The polarisation is averaged over about 0.1 eV.", "r²SCAN binds trivalent Yb too weakly, by about 0.6 eV for each Yb atom beyond its usual error, and divalent YbCl₂ by 0.4, in our tests against measurement. It also puts Yb's filled 4f levels too high, which narrows the gap of a compound of divalent Yb or closes it.", "r²SCAN can give a metal moments that are too large, or that the real one lacks, and can choose the wrong order."], "caution": "Some of these results are doubtful; see the notes after them.", "values": {"magnetic_order": "ferrimagnetic", "kind_of_order_is_decided_in_this_method": false, "net_moment_μB_per_formula_unit": 1.0, "magnetisation_T": 0.076, "site_moments_μB": {"Yb": -0.39, "Nb": 0.67}, "spin_polarisation_at_fermi_level_percent": 100, "whole_band_gap_of_the_insulating_spin_eV": 1.71, "with_spin_orbit": {"sizes_of_spin_moments_μB": {"Yb": 0.3, "Nb": 0.67}, "net_spin_moment_μB_per_formula_unit": 1.11}, "without_it_on_the_same_k_points": {"sizes_of_spin_moments_μB": {"Yb": 0.39, "Nb": 0.67}, "net_spin_moment_μB_per_formula_unit": 1.0}, "list_of_orders": [{"order": "the ground state's order (spins opposed in none of the Nb–Nb pairs at 4.85 Å, none at 7.08 Å and all of the Nb–Yb pairs at 3.54 Å)", "energy_meV_per_magnetic_atom": -3.3}, {"order": "spins opposed in none of the Nb–Nb pairs at 4.85 Å, all at 7.08 Å and half of the Nb–Yb pairs at 3.54 Å", "energy_meV_per_magnetic_atom": -2.1}, {"order": "spins opposed in half of the Nb–Nb pairs at 4.85 Å, none at 7.08 Å and all of the Nb–Yb pairs at 3.54 Å", "energy_meV_per_magnetic_atom": -1.0}, {"order": "parallel spins", "energy_meV_per_magnetic_atom": 0}, {"order": "spins opposed in all of the Nb–Nb pairs at 4.85 Å, none at 7.08 Å and all of the Nb–Yb pairs at 3.54 Å", "energy_meV_per_magnetic_atom": 2.2}]}, "structure": {"cell": {"a": 8.088, "b": 5.359, "c": 7.082, "beta": 91.77}, "sites": [["Yb", "2a", 0, 0, 0], ["Nb", "2c", 0, 0, 0.5], ["P", "4i", 0.3598, 0, 0.7379], ["O", "4i", 0.2421, 0, 0.5623], ["O", "4i", 0.2743, 0, 0.9236], ["O", "8j", 0.032, 0.2607, 0.2746]], "relaxed_in": "r²SCAN", "starting_structure": "a calculated one from the Alexandria database"}, "ground_state": {"method": "r²SCAN", "program": "dft", "energy_above_hull_meV_per_atom": 84}, "notes_on_the_results": {"notes": ["By their coarse meshes of k-points, the list's energies can be several meV off.", "The magnetic order is undecided, since the lowest states are too close to rank with confidence. One of them has opposed spins and no net moment, and the values are for another. Spins are opposed in all of the Nb–Yb pairs at 3.54 Å and in none of the Nb–Nb pairs at 4.85 Å.", "This is the lowest state found from ten collinear starts. The list's distances and energies, per Yb or Nb atom, are from rougher runs with fewer k-points, on the structure relaxed from parallel spins. With the full k-points, and relaxed only where that promised a gain, this state lies 3.6 meV per Yb or Nb atom below parallel spins. Relaxing this order promised next to no gain, so its structure is the one to which the parallel start relaxed. The list leaves out further states, from +0.8 up.", "The ground state's Fermi level lies about 0.2 eV below a gap of about 0.3 eV, with 1 hole between them for every 12 atoms. It is a half-metal, with its gap in the minority spin.", "With an open 4f shell on Yb, the crystal may really have a gap: in our tests r²SCAN left none in NaYbS₂, to which HSE06 gave 2.2 eV."]}}